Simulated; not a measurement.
{"formula": "V5CoIr4", "space_group": "P4/mmm", "property": "orbital make-up of the electronic states", "method": {"name": "r²SCAN, with Löwdin's projections of the states", "program": "our DFT code", "known_error": "In our tests on 61 crystals, our DFT code and VASP agreed within 0.05 eV on a centre and 1 point on a share nine times in ten, but another choice of orbitals often changes a share by 10 to 60% of itself, and typically moves a centre by 0.1 eV, or by 0.3 for an early metal's d and 0.7 for a metal's p."}, "notes": ["Our DFT code projects the states on free atoms' orbitals, made orthogonal by Löwdin's method, and our own script averages over energy, so counts and shares are approximate.", "A shell's centre is the mean energy of the middle 80% of its filled states, over all its element's atoms, and its marks are the means around their 10% and 90% points. Its count includes its share of the bonds, so a formally empty shell has one too.", "Energies are from the Fermi level, and states are counted down to −12 eV, or −17 for V 3d. A shell may have gaps between its marks, so its centre is a mean and needn't be a level. Weight in a distant band can pull a mark far out, and the centre too.", "Densities of states are of both spins, and are converged to about 5%, except beside narrow peaks and in dips. Those at the Fermi level are averaged over about 0.1 eV, so beside a steep edge they take in its tail.", "The rest of the states lies in shells that aren't named, such as most elements' outer s, or in no orbital, as between the atoms. Most metals' empty p shells aren't projected on, so their neighbours' counts and shares take in part of that weight.", "These states are calculated without spin–orbit coupling, which would split Ir 5d.", "The remaining notes are on the crystal's structure and ground state.", "r²SCAN puts the magnetic metals Cr, Fe and Co too low in energy beside many of their compounds, so one that has been made can seem unstable, most of all where that element is among its competing phases.", "r²SCAN can give a metal moments that are too large, or that the real one lacks, and can choose the wrong order."], "caution": "The crystal's structure or ground state is in some doubt; see the notes after the results.", "values": {"filled_shells": {"V 3d": {"electrons_per_atom": 3.9, "centre_eV": -2.22, "lower_mark_eV": -5.1, "upper_mark_eV": -0.3}, "Co 3d": {"electrons_per_atom": 7.7, "centre_eV": -2.71, "lower_mark_eV": -4.4, "upper_mark_eV": -1.2}, "Ir 5d": {"electrons_per_atom": 7.9, "centre_eV": -3.63, "lower_mark_eV": -5.6, "upper_mark_eV": -1.3}}, "states_at_the_fermi_level_per_eV_per_atom": 0.92, "mean_states_per_eV_per_atom_in_ranges_from_the_fermi_level": {"−1.5 to 0 eV": 0.96, "−0.3 to 0 eV": 0.92, "0 to 0.3 eV": 0.82, "0 to 1.5 eV": 1.12}, "shares_at_the_fermi_level_percent": {"V 3d": 69, "Ir 5d": 16, "Co 3d": 4, "the rest": 10}, "states_at_the_fermi_level_per_eV_per_atom_of_its_element": {"V 3d": 1.27, "Co 3d": 0.41, "Ir 5d": 0.37}}, "structure": {"cell": {"a": 2.768, "c": 17.467}, "sites": [["V", "1a", 0, 0, 0], ["V", "2g", 0, 0, 0.2066], ["V", "2g", 0, 0, 0.4107], ["Co", "1d", 0.5, 0.5, 0.5], ["Ir", "2h", 0.5, 0.5, 0.1017], ["Ir", "2h", 0.5, 0.5, 0.3123]], "relaxed_in": "r²SCAN", "starting_structure": "a calculated one from the Alexandria database"}, "ground_state": {"method": "r²SCAN", "program": "our DFT code", "energy_above_hull_meV_per_atom": 79, "magnetic_order": "ferrimagnetic", "kind_of_order_is_decided_in_this_method": false}, "notes_on_the_results": {"notes": ["Within 1.5 eV of the Fermi level the density of states, per eV and atom and averaged over about 0.1 eV, is highest (1.54) at the upper end of that range. Within 1.5 eV of the Fermi level it is lowest (0.78) at +0.20 eV.", "The remaining notes are on the crystal's structure and ground state.", "The magnetic order is undecided, since the lowest states are too close to rank with confidence."]}, "run_times": {"this_property": ["Our DFT code, r²SCAN single point with density of states, 2 runs (10 atoms, 2,304-point k-mesh for the density of states, spin-polarised): 69 s (1,083 k-points) and 77 s (507 k-points) on 16 vCPUs."]}}